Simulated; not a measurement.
{"formula": "NbBr5", "space_group": "P-1", "property": "the gap and the moments in a hybrid functional", "method": {"name": "a hybrid functional, starting from the crystal as relaxed in r²SCAN+rVV10", "program": "dft", "settings": {"hybrid": "B3LYP"}, "run_in": "B3LYP", "as_run": ["The DFT code calculated the crystal as relaxed in r²SCAN+rVV10, with no atom moved, in B3LYP, which has 20% exact exchange at every range, with parameters fitted to molecules."], "in_general": "Bands and any moments are made self-consistent in the hybrid from the ground state's magnetic order, with atoms held and without spin–orbit coupling. The less a crystal screens, the more exact exchange it needs. In our tests against 125 nonmagnetic solids' measured gaps, HSE06 was mostly nearer where PBE0 gave under 5 eV, which averaged 0.5 too wide. PBE0 was nearer above. Beyond 6.5 eV both fell short. The DFT code gives the levels and the moments, and our own scripts find the band edges among them."}, "notes": ["The DFT code calculated the crystal as relaxed in r²SCAN+rVV10, with no atom moved, in B3LYP, which has 20% exact exchange at every range, with parameters fitted to molecules."], "values": {"band_gap_by_B3LYP_in_eV": 2.77}, "structure": {"cell": {"a": 6.485, "b": 7.067, "c": 9.614, "alpha": 108.93, "beta": 90.89, "gamma": 116.15}, "sites": [["Nb", "2i", 0.1073, 0.2225, 0.2236], ["Br", "2i", 0.0763, 0.8139, 0.5621], ["Br", "2i", 0.1236, 0.6156, 0.8516], ["Br", "2i", 0.2479, 0.1873, 0.9547], ["Br", "2i", 0.3105, 0.0051, 0.2484], ["Br", "2i", 0.4559, 0.5861, 0.3348]], "relaxed_in": "r²SCAN+rVV10", "starting_structure": "a measured one from the Crystallography Open Database"}, "notes_on_the_results": {"notes": ["Band gap (B3LYP): 2.77 eV, indirect, from a point near k = (0.14, −0.15, 0.04) to a point near k = (0.28, 0.19, −0.35). The least direct gap is 2.86 eV, at a point near k = (−0.19, 0.15, 0.01). r²SCAN+rVV10's own gap is 1.75 eV, and its least direct gap is 1.83 eV. Here k is in the reciprocal axes of the conventional cell."]}, "run_times": {"this_calculation": ["B3LYP single point with band energies (12 atoms, 32 k-points, bands at 4 k-points): 31 s on 32 vCPUs (Intel Xeon)."]}}